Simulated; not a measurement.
{"formula": "La2RhPd", "space_group": "P2_1/m", "property": "plasma frequency and Fermi velocity", "method": {"name": "r²SCAN", "program": "The DFT code and BoltzTraP2 26.3.1", "known_error": "In our tests on 28 metals, its plasma frequencies missed the measured ones by 13% in the median and were mostly too high, most of all in the magnets Fe and FeSn, at 1.7 and 2.6 times the measured."}, "notes": ["BoltzTraP2 interpolated the bands from 773 irreducible k-points. The sums over the Fermi surface are at 300 K, without spin–orbit coupling. The plasma frequency is Drude's, unscreened. All electrons are taken to have one mean free path λ, which isn't calculated. Correlations that make electrons heavier are left out."], "structure": {"cell": {"a": 6.057, "b": 4.309, "c": 8.018, "beta": 109.47}, "sites": [["La", "2e", 0.2262, 0.25, 0.4398], ["La", "2e", 0.2289, 0.25, 0.9236], ["Rh", "2e", 0.689, 0.25, 0.2928], ["Pd", "2e", 0.6723, 0.25, 0.7943]], "relaxed_in": "r²SCAN", "starting_structure": "a calculated one from the Open Quantum Materials Database"}, "values": {"plasma_frequency_eV": 4.2, "rms_fermi_velocity_1e5_m_per_s": 5.3, "resistivity_times_mean_free_path_1e-16_ohm_m2": 15.6, "lowest_plasma_frequency_eV": 3.71, "highest_plasma_frequency_eV": 4.58, "resistivity_times_mean_free_path_along_best_axis_1e-16_ohm_m2": 13.3, "resistivity_times_mean_free_path_along_worst_axis_1e-16_ohm_m2": 19.0}, "ground_state": {"method": "r²SCAN", "program": "dft", "energy_above_hull_meV_per_atom": 5, "magnetic_order": "none"}, "notes_on_the_results": {"notes": ["The plasma frequency is 4.58 eV along b, 4.25 at 8° from c and 3.71 at 8° from the normal to the bc plane, with a root mean square of 4.20. On their own k-mesh, these sums have 0.59 states per eV and atom at the Fermi level.", "The resistivity times λ is 13.3 × 10⁻¹⁶ Ω m² along b, 15.5 at 8° from c and 19.0 at 8° from the normal to the bc plane, with a harmonic mean of 15.6.", "The remaining notes are on the crystal's structure and ground state.", "The crystal lies 5 meV per atom above another structure of this formula, one built by analogy with a form of Hf₂RhPd, in space group C2/m."]}, "run_times": {"this_property": ["r²SCAN single point with band energies, 5 runs (8 atoms, 240 k-points): from 18 s (bands at 110 k-points) to 30 s (bands at 773 k-points) on 16 vCPUs (AMD EPYC), summing to 2.0 min.", "BoltzTraP2, band interpolation and Boltzmann transport, 3 runs (8 atoms): from 5 s (4 bands, 110 irreducible k-points) to 7 s (4 bands, 773 irreducible k-points) on 4 vCPUs (AMD EPYC), summing to 18 s.", "Together these used 33 vCPU-minutes."]}}